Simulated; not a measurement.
{"formula": "Ba3Si2As4", "space_group": "C2/c", "property": "surface energy and band edges", "of": {"face": "(0 1 0)", "termination": "Ba, with Ba at 0.16 Å and 2 As at 0.28 Å beneath it as cut"}, "method": {"name": "r²SCAN+rVV10 on a slab, with HSE06 for the band edges that are marked so", "program": "dft", "known_error": "In our tests on ten faces, ionisation energies were on average 0.4 eV off in HSE06 and 0.8 in r²SCAN, and up to 1.1 and 1.7 too low (MgO), and seven faces' affinities 0.3 and 0.4 eV off on average, and up to 0.9 and 1.2; the surface energy is untested."}, "notes": ["The band edges are the crystal's own, and leave out the face's states in the gap.", "The cut breaks 12.9 Ba–As (3.32 to 3.38 Å) bonds per nm², for the two new faces together.", "The slab is bare and stoichiometric. A learned potential (PET-OMat) chose its cut and starting positions, from which r²SCAN+rVV10 relaxed it, with its middle held. A reconstruction may have been missed."], "caution": "The crystal's structure or ground state is in some doubt; see the notes after the results.", "values": {"surface_energy_J_per_m2": 0.73, "ionisation_energy_eV": 3.36, "electron_affinity_eV": 2.37, "ionisation_energy_hse06_eV": 3.53, "electron_affinity_hse06_eV": 2.21, "gap_at_face_eV": 0.77, "filled_surface_states_above_valence_top_eV": 0.22, "tensile_surface_stress_averaged_over_directions_N_per_m": 0.6, "outer_atoms_move_out_from_slab_middle_A": {"Ba": -0.15}}, "structure": {"cell": {"a": 9.566, "b": 17.481, "c": 7.718, "beta": 122.58}, "sites": [["Ba", "4e", 0, 0.0565, 0.25], ["Ba", "4e", 0, 0.5659, 0.25], ["Ba", "4e", 0, 0.8097, 0.25], ["Si", "8f", 0.148, 0.3186, 0.3435], ["As", "8f", 0.2394, 0.4276, 0.2545], ["As", "8f", 0.2455, 0.198, 0.2945]], "relaxed_in": "r²SCAN+rVV10", "starting_structure": "a measured one from the Crystallography Open Database", "slab": {"atoms": 54, "thickness_A": 26.2, "surface_cell": {"a": 7.72, "b": 8.46, "gamma": 107.7}}}, "ground_state": {"method": "r²SCAN+rVV10", "program": "dft", "energy_above_hull_meV_per_atom": 0, "magnetic_order": "none"}, "notes_on_the_results": {"notes": ["The remaining notes are on the crystal's structure and ground state.", "At its size, the gap in r²SCAN+rVV10 is typically 20 to 40% too narrow, by our tests, and can be under half the real one."]}, "run_times": {"this_property": ["The learned potential PET-OMat, first guess at the structure, which DFT may not use (18 atoms): 11 s on 4 vCPUs (AMD EPYC).", "The learned potential PET-OMat, screening and relaxations of candidate slabs, 3 runs (at most 128 atoms): from 47 s (1 face) to 4.8 min (15 faces) on 16 vCPUs (Intel Xeon), summing to 7.0 min.", "r²SCAN+rVV10 relaxation in a fixed cell (36 atoms, 4 k-points, cell with vacuum, 4 steps): 35 s on 16 vCPUs (AMD EPYC).", "r²SCAN+rVV10 single point (36 atoms, 9 k-points, cell with vacuum): 46 s on 4 vCPUs (Intel Xeon 6975P-C).", "r²SCAN+rVV10 single point (18 atoms, 36 k-points): 11 s on 16 vCPUs (AMD EPYC).", "r²SCAN+rVV10 relaxation in a fixed cell, 5 runs (cell with vacuum): from 21 s (36 atoms, 4 k-points, 5 steps) to 44 s (54 atoms, 4 k-points, 6 steps) on 16 vCPUs (AMD EPYC), summing to 2.7 min.", "r²SCAN+rVV10 single point, 10 runs: from 10 s (18 atoms, 36 k-points) to 52 s (54 atoms, 16 k-points, cell with vacuum) on 16 vCPUs (AMD EPYC), summing to 3.5 min.", "r²SCAN+rVV10 single point with band energies, 4 runs: from 8 s (18 atoms, 36 k-points, bands at 1 k-point) to 96 s (54 atoms, 16 k-points, bands at 20 k-points, cell with vacuum) on 16 vCPUs (AMD EPYC), summing to 4.3 min.", "r²SCAN+rVV10 single point with band energies (18 atoms, 20 k-points, bands at 1 k-point): 15 s on 4 vCPUs (AMD EPYC).", "HSE06 single point with band energies (18 atoms, 36 k-points, bands at 4 k-points): 40 s on 32 vCPUs (AMD EPYC).", "HSE06 single point, 3 runs (36 atoms, cell with vacuum): from 59 s to 92 s (both of those: 4 k-points) on 16 vCPUs (AMD EPYC), summing to 3.8 min.", "Together these used 6.4 vCPU-hours.", "These runs were for 3 cuts of its faces together."]}}